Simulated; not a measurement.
{"material": "amorphous SiO₂/largely crystalline HfO₂ with an oxide layer of 75% Sr and 25% Y", "family": "dipole layers between amorphous silica and largely crystalline hafnia", "design": {"dopant": "Y", "codopant": "Sr", "share": 75}, "added_cations_1e14_per_cm2": {"Sr": 5.44, "Y": 1.81}, "method": "Learned potentials made this structure. NEP89 quenched the two films, and PET-MAD relaxed them, and then, with every mass set to 25 u, melted the middle of the stack at 5000 K, held it at 3200 K for 4.5 ps, cooled it to 1400 K in 9 ps and then to 100 K, and relaxed it. r²SCAN at 500 eV (PAW, Γ point, dipole correction) then relaxed it for up to 12 steps, towards 0.12 eV/Å. Atoms tagged 0 stayed where the potentials put them, and those tagged 2 moved as one body. The undoped stacks' and crystalline oxides' values were calculated beforehand in the DFT code, with the same PAW files. A threshold shift is the vacuum step of a blank, which is the same stack with a layer of HfO₂, less this stack's.", "check_against_measurements": "This method missed its check: for six elements, differences between mean shifts were 0.32 V off, where 0.25 was allowed and predicting no change gives 0.44. That supports a large change's direction, and not its size. The other quantities are unchecked. Measured with Sr alone, in other stacks: the most negative of five caps of unknown dose (Kirsch et al., Applied Physics Letters, 2008), whose shifts were 0.25 to 0.6 V in size (Sivasubramani et al., VLSI Symposium 2007). Measured with Y alone, in other stacks: −0.14 V for 0.1 nm of its oxide, and −0.22 V for 0.7 nm (Zheng et al., IEEE Transactions on Electron Devices, 2022).", "limits": "There is no silicon channel, gate metal or fixed charge, and the layer was put at the interface by hand. The potentials have no explicit long-range electrostatics. PET-MAD's energies favour large dipoles more than r²SCAN's do, so it probably exaggerates differences between layers. The slab's free faces can set its gap. The melt's height is fixed by an assumed volume for each oxide, which the added thickness mostly repeats.", "note": "This is one small glass. Its step scatters from glass to glass by 0.6 to 1.2 V, depending on the layer, so only the mean of many is a prediction. A state's shares are as the DFT code divides it among the atoms, and another division would give other shares.", "zero_of_the_shifts": "The blank only adds HfO₂ to HfO₂, which should shift nothing, yet its vacuum step lies 0.26 ± 0.05 V from that of the stack with no layer, for an unknown cause. So the zero of these shifts is unsure by about that much, and those from the blank were mostly more negative than the measured ones.", "threshold_shift_of_all_cells_V": {"mean": -1.021, "standard_error": 0.069, "cells": 126, "mean_from_the_stack_with_no_layer": -0.76}, "r2SCAN": {"vacuum_step_hafnia_less_silica_eV": 0.101, "slab_gap_eV": 3.642, "highest_filled_state_shares": {"O": 0.94, "Si": 0.0, "Hf": 0.04, "Sr": 0.01, "Y": 0.01}, "lowest_empty_state_shares": {"O": 0.61, "Si": 0.11, "Hf": 0.03, "Sr": 0.19, "Y": 0.06}, "threshold_shift_V": -1.529, "largest_force_left_eV_per_angstrom": 0.055, "dopants": {"Sr": {"effective_coordination_number": 5.23, "oxygen_bond_angstrom": 2.527, "share_of_its_oxygens_on_Si": 0.69, "share_of_its_oxygens_on_Hf": 0.41}, "Y": {"effective_coordination_number": 5.14, "oxygen_bond_angstrom": 2.25, "share_of_its_oxygens_on_Si": 0.55, "share_of_its_oxygens_on_Hf": 0.45}}, "Si_O_Si_bridges": 41, "oxygens_on_one_Si": 14, "O_O_bonds": 0}, "structure_from_the_learned_potentials": {"cell_angstrom": [10.5, 10.5, 29.0], "elements": "O Si Si Si O O O Si O O O Si Si O Si O Si Si Si O Si O O Si O O O Si Si O O O O O Si O O Si O O Si O O O O Si O O Si O O O O Si O Si O O O Si Si O O Si O O O O O O O O O O O O O O O Hf O O O Hf O O O Hf O O Hf O Hf O O O O Hf O O O Hf O O Hf O O Hf Hf Hf O O O Hf O Hf O O O O O Hf Hf Hf Hf O O O Hf Hf O O Hf O O O Hf Hf Hf O Hf O O O Sr O O Sr O Sr O O O Y Sr Y O Sr O O Sr", "tags": "00111100000110111001000110100110001110100111110011010100111110001101111012212111111212121221211121122221122121122121221212122111122212221121222111111111111111111", "positions_angstrom": [[3.377, 3.662, 5.844], [4.443, 4.417, 6.828], [7.234, 6.576, 9.057], [3.932, 1.17, 13.885], [9.553, 9.652, 12.01], [2.858, 4.076, 10.794], [4.053, 10.207, 8.292], [3.452, 9.07, 7.29], [10.32, 10.194, 5.657], [0.429, 7.787, 6.941], [9.6, 4.135, 7.155], [5.794, 9.982, 11.821], [3.801, 0.263, 9.76], [0.727, 4.237, 5.2], [2.36, 3.618, 12.274], [3.535, 1.834, 9.749], [2.192, 8.37, 10.924], [1.226, 7.245, 8.289], [0.24, 4.218, 8.274], [4.168, 7.596, 13.778], [5.361, 7.169, 6.772], [0.87, 9.965, 8.112], [9.397, 2.346, 5.167], [6.455, 8.621, 16.483], [0.716, 1.418, 9.918], [4.699, 8.564, 6.386], [9.199, 1.792, 11.458], [9.644, 3.925, 5.568], [10.428, 0.563, 8.787], [2.597, 9.944, 10.546], [9.075, 0.029, 9.562], [4.219, 6.012, 6.705], [7.773, 5.666, 7.8], [6.551, 6.678, 5.78], [0.864, 5.388, 14.266], [3.175, 2.321, 12.876], [10.172, 3.796, 9.739], [0.819, 9.331, 6.612], [3.108, 4.37, 18.073], [2.749, 7.837, 8.127], [1.814, 3.294, 6.047], [8.424, 7.361, 9.831], [0.47, 3.956, 14.987], [5.527, 9.994, 16.48], [3.536, 7.519, 11.056], [4.606, 7.312, 12.304], [6.019, 4.172, 6.435], [0.948, 5.666, 8.385], [8.729, 0.231, 11.164], [7.259, 0.172, 11.838], [9.992, 1.498, 7.534], [1.313, 8.415, 12.241], [1.41, 1.772, 5.636], [4.033, 3.382, 9.865], [2.364, 9.515, 6.161], [7.235, 5.285, 6.29], [5.852, 8.381, 11.944], [1.379, 6.432, 15.405], [1.006, 7.749, 9.87], [10.436, 2.588, 10.77], [6.191, 4.754, 11.48], [4.112, 3.984, 8.352], [5.928, 7.349, 8.3], [10.37, 1.303, 5.953], [6.662, 5.535, 10.144], [0.862, 2.96, 12.025], [1.483, 3.366, 7.645], [7.367, 8.495, 15.154], [5.204, 10.453, 10.43], [5.103, 5.778, 12.196], [2.193, 4.832, 13.317], [8.346, 4.826, 5.174], [8.737, 1.526, 20.039], [3.386, 5.418, 22.016], [10.384, 0.167, 22.013], [7.786, 3.544, 17.871], [6.884, 7.946, 21.826], [5.272, 4.01, 19.35], [3.17, 9.599, 18.049], [3.393, 8.182, 19.685], [5.24, 9.296, 19.545], [1.643, 1.56, 20.17], [1.585, 9.347, 20.019], [10.385, 3.944, 23.402], [4.972, 0.209, 13.017], [8.633, 2.65, 23.773], [10.471, 9.576, 17.993], [1.635, 1.281, 22.295], [3.276, 1.654, 18.085], [5.134, 7.903, 23.781], [3.386, 3.943, 23.398], [6.844, 6.282, 18.515], [5.136, 1.28, 22.296], [0.003, 4.268, 18.097], [8.598, 9.353, 19.849], [5.048, 4.802, 16.258], [3.383, 2.692, 21.812], [8.729, 0.322, 18.23], [4.994, 1.563, 20.118], [1.639, 5.091, 23.832], [3.385, 0.165, 22.01], [8.635, 6.536, 22.313], [1.634, 2.65, 23.766], [8.682, 1.088, 16.308], [1.555, 5.568, 18.633], [8.635, 10.347, 23.829], [10.386, 5.42, 22.02], [6.926, 7.986, 19.679], [10.384, 9.2, 23.408], [1.583, 0.282, 18.604], [3.162, 6.883, 18.112], [5.135, 2.649, 23.768], [10.377, 2.696, 21.814], [8.646, 5.419, 18.433], [5.135, 5.09, 23.831], [10.296, 8.253, 19.725], [10.376, 7.947, 21.827], [8.632, 7.904, 23.788], [1.642, 6.831, 20.2], [6.884, 2.694, 21.813], [0.002, 1.66, 18.121], [8.634, 1.283, 22.298], [6.982, 2.822, 19.579], [5.137, 6.532, 22.309], [6.886, 3.942, 23.401], [5.42, 7.402, 16.691], [5.01, 6.873, 20.154], [10.357, 6.828, 18.234], [4.924, 0.344, 18.318], [3.385, 9.199, 23.405], [6.887, 5.419, 22.018], [1.636, 10.346, 23.826], [10.379, 2.961, 19.756], [5.134, 10.345, 23.827], [1.632, 7.904, 23.78], [8.637, 5.092, 23.833], [4.928, 5.652, 17.968], [3.439, 3.01, 19.662], [6.885, 9.198, 23.407], [1.629, 4.109, 20.068], [1.635, 6.533, 22.31], [6.886, 0.165, 22.013], [3.383, 7.943, 21.824], [8.68, 6.828, 20.171], [6.932, 0.65, 14.777], [10.253, 6.145, 13.314], [6.798, 1.123, 18.359], [3.213, 8.226, 15.763], [8.643, 5.471, 16.35], [9.68, 7.59, 15.968], [2.724, 0.277, 14.447], [7.504, 8.85, 17.744], [8.68, 4.103, 20.076], [9.822, 7.473, 11.573], [6.548, 5.782, 14.691], [9.46, 3.215, 16.401], [7.196, 4.418, 12.646], [1.167, 0.295, 12.684], [5.36, 3.484, 10.777], [4.832, 1.958, 14.923], [3.169, 3.457, 15.853]]}, "structure_after_r2SCAN": {"cell_angstrom": [10.5, 10.5, 29.0], "elements": "O Si Si Si O O O Si O O O Si Si O Si O Si Si Si O Si O O Si O O O Si Si O O O O O Si O O Si O O Si O O O O Si O O Si O O O O Si O Si O O O Si Si O O Si O O O O O O O O O O O O O O O Hf O O O Hf O O O Hf O O Hf O Hf O O O O Hf O O O Hf O O Hf O O Hf Hf Hf O O O Hf O Hf O O O O O Hf Hf Hf Hf O O O Hf Hf O O Hf O O O Hf Hf Hf O Hf O O O Sr O O Sr O Sr O O O Y Sr Y O Sr O O Sr", "tags": "00111100000110111001000110100110001110100111110011010100111110001101111012212111111212121221211121122221122121122121221212122111122212221121222111111111111111111", "positions_angstrom": [[3.377, 3.662, 5.844], [4.443, 4.417, 6.828], [7.219, 6.562, 9.052], [3.865, 1.306, 13.796], [9.519, 9.72, 12.004], [2.776, 4.114, 10.677], [4.053, 10.207, 8.292], [3.452, 9.07, 7.29], [10.32, 10.194, 5.657], [0.429, 7.787, 6.941], [9.6, 4.135, 7.155], [5.746, 10.035, 11.807], [3.773, 0.297, 9.739], [0.727, 4.237, 5.2], [2.282, 3.717, 12.171], [3.463, 1.853, 9.687], [2.165, 8.421, 10.903], [1.226, 7.245, 8.289], [0.24, 4.218, 8.274], [4.155, 7.608, 13.651], [5.361, 7.169, 6.772], [0.87, 9.965, 8.112], [9.397, 2.346, 5.167], [6.5, 9.077, 16.076], [0.675, 1.447, 9.932], [4.699, 8.564, 6.386], [9.137, 1.831, 11.433], [9.644, 3.925, 5.568], [10.428, 0.563, 8.787], [2.57, 9.981, 10.509], [9.067, 0.031, 9.548], [4.219, 6.012, 6.705], [7.773, 5.666, 7.8], [6.551, 6.678, 5.78], [0.902, 5.619, 14.078], [3.066, 2.389, 12.743], [10.107, 3.816, 9.704], [0.819, 9.331, 6.612], [3.132, 4.876, 17.718], [2.749, 7.837, 8.127], [1.814, 3.294, 6.047], [8.372, 7.406, 9.795], [0.578, 4.187, 14.784], [5.576, 10.439, 16.08], [3.48, 7.526, 10.964], [4.58, 7.332, 12.181], [6.019, 4.172, 6.435], [0.948, 5.666, 8.385], [8.683, 0.268, 11.139], [7.214, 0.222, 11.798], [9.992, 1.498, 7.534], [1.297, 8.518, 12.218], [1.41, 1.772, 5.636], [3.981, 3.383, 9.843], [2.364, 9.515, 6.161], [7.235, 5.285, 6.29], [5.802, 8.429, 11.832], [1.405, 6.702, 15.17], [0.982, 7.791, 9.845], [10.368, 2.632, 10.752], [6.175, 4.714, 11.443], [4.112, 3.984, 8.352], [5.928, 7.349, 8.3], [10.37, 1.303, 5.953], [6.712, 5.459, 10.107], [0.77, 3.076, 11.992], [1.483, 3.366, 7.645], [7.39, 8.912, 14.737], [5.176, 10.548, 10.42], [5.126, 5.821, 12.07], [2.213, 5.022, 13.108], [8.346, 4.826, 5.174], [8.728, 2.026, 19.642], [3.39, 5.947, 21.604], [10.389, 0.696, 21.6], [7.778, 4.034, 17.48], [6.888, 8.474, 21.413], [5.28, 4.511, 19.015], [3.187, 10.096, 17.656], [3.403, 8.698, 19.285], [5.269, 9.797, 19.102], [1.656, 2.078, 19.746], [1.596, 9.876, 19.615], [10.39, 4.473, 22.989], [4.911, 0.292, 12.974], [8.638, 3.179, 23.361], [10.489, 10.053, 17.582], [1.639, 1.81, 21.883], [3.277, 2.159, 17.663], [5.138, 8.432, 23.369], [3.39, 4.472, 22.986], [6.867, 6.756, 18.164], [5.141, 1.809, 21.883], [0.001, 4.754, 17.72], [8.612, 9.861, 19.453], [5.149, 5.189, 15.996], [3.388, 3.221, 21.4], [8.73, 0.786, 17.858], [5.0, 2.054, 19.688], [1.643, 5.62, 23.42], [3.389, 0.694, 21.597], [8.639, 7.065, 21.9], [1.638, 3.179, 23.354], [8.73, 1.496, 15.894], [1.557, 6.06, 18.231], [8.64, 10.876, 23.417], [10.39, 5.949, 21.608], [6.941, 8.488, 19.275], [10.388, 9.729, 22.996], [1.59, 0.78, 18.19], [3.178, 7.379, 17.73], [5.139, 3.178, 23.355], [10.382, 3.224, 21.402], [8.668, 5.913, 18.054], [5.14, 5.618, 23.419], [10.319, 8.75, 19.32], [10.38, 8.476, 21.414], [8.636, 8.433, 23.375], [1.637, 7.356, 19.779], [6.888, 3.222, 21.401], [-0.027, 2.141, 17.735], [8.639, 1.812, 21.886], [6.98, 3.304, 19.184], [5.141, 7.061, 21.897], [6.891, 4.471, 22.988], [5.48, 7.852, 16.338], [5.012, 7.388, 19.737], [10.364, 7.32, 17.83], [4.934, 0.843, 17.882], [3.389, 9.728, 22.992], [6.891, 5.948, 21.605], [1.64, 10.874, 23.414], [10.381, 3.463, 19.363], [5.138, 10.874, 23.415], [1.636, 8.433, 23.367], [8.641, 5.62, 23.421], [4.953, 6.135, 17.656], [3.432, 3.502, 19.27], [6.889, 9.727, 22.995], [1.624, 4.627, 19.676], [1.639, 7.062, 21.897], [6.89, 0.694, 21.6], [3.387, 8.472, 21.412], [8.707, 7.344, 19.762], [6.947, 1.233, 14.424], [10.245, 6.261, 13.11], [6.814, 1.61, 17.926], [3.22, 8.586, 15.509], [8.672, 5.959, 15.969], [9.703, 8.065, 15.605], [2.683, 0.388, 14.368], [7.565, 9.302, 17.325], [8.676, 4.601, 19.68], [9.788, 7.578, 11.485], [6.602, 6.186, 14.493], [9.445, 3.613, 16.076], [7.139, 4.324, 12.623], [1.099, 0.411, 12.649], [5.293, 3.47, 10.77], [4.738, 2.222, 14.736], [3.239, 3.918, 15.551]]}, "run_times": ["melt and quench of 2 cells with the learned potential PET-MAD, 64 runs (161 atoms): 2,506 to 7,075 s each on 4 vCPUs (AMD EPYC, Intel Xeon).", "r²SCAN relaxation, 128 runs (161 atoms): 135 to 1,122 s each on 16 vCPUs (AMD EPYC, Intel Xeon).", "HSE06 single point, 4 runs (161 atoms): 545 to 1,214 s each on 16 vCPUs (AMD EPYC, Intel Xeon)."]}